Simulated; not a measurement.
{"formula": "Ho6WO12", "space_group": "R-3", "property": "relaxed structure and formation energy", "method": {"name": "r²SCAN", "program": "our DFT code", "known_error": "On compounds of trivalent lanthanides with 4f in the core in our tests, it missed measured volumes by 1.5% and five formation enthalpies by 0.1 eV per atom on average. Its competing phases and elements may have used one too. Put on one zero, their energies agreed within 0.13 meV per atom in nine of ten, but about one magnetic run in fifty ended in another state."}, "notes": ["A learned potential took the relaxation's first steps, and DFT finished it. No distortion of lower symmetry was looked for, except any that an order of spins or orbitals brings, so the crystal may be unstable against one.", "The values with spin–orbit coupling rest on a further run, with no atom moved. All the others leave it out. In our tests on six compounds, our DFT code and VASP differed by 0.01 eV per atom on average in the coupling's effect on the formation energy.", "The hull is built from a list of measured and predicted phases of these elements, in the same method. Most of those were relaxed by a learned potential and then loosely by DFT, which in a few left the potential's cell as it was.", "A label such as O1 counts that element's sites, in the structure's order.", "The formation energy is relative to hcp Ho (taken without spin, though weak 5d moments would lower that metal by about 20 meV per atom in r²SCAN with 4f frozen), bcc W and O₂ molecules.", "Our list of phases has no other structure of this formula, so none was compared.", "Ho is calculated as trivalent, with its 4f electrons held in the core, so their moment and levels are left out. Its PAW file is pslibrary's, regenerated with an added f projector that was set by agreement with VASP.", "Holding 4f in the core leaves false steps in formation energy from one lanthanide to the next. In our tests against measurement, and relative to La₂O₃, the sesquioxides in plain r²SCAN are bound too weakly by 0.4 eV for each Pr, 0.25 for Nd and 0.1 for Sm, and too strongly by up to 0.1 for Tb to Er and 0.2 for Tm. Gd's and Lu's, with 4f in the valence, are 0.15 and 0.2 too weak on that scale. The steps are smaller in alloys. The energy above the hull mostly cancels these steps. A frozen 4f shell overstates the lanthanides' contraction. In our r²SCAN tests against measured cells, insulators' volumes were typically 2% too large with Pr or Nd and 1 to 2% too small with Dy to Tm, against 0.5% too large with Y, La or Lu.", "The gap in r²SCAN is usually too narrow, but the 4f levels that are left out, above all Pr's and Tb's, can really lie inside a wide gap, and make the real one narrower still.", "With spin–orbit coupling a gap in r²SCAN is usually too narrow, so it needn't be nearer the real one than the gap without.", "Its values with spin–orbit coupling are our DFT code's without it, plus the changes that VASP finds in r²SCAN, since our DFT code can't add it with our PAW files that hold 4f electrons in the core."], "structure": {"cell": {"a": 9.699, "c": 9.251}, "sites": [["Ho", "18f", 0.0416, 0.2547, 0.643], ["W", "3a", 0, 0, 0], ["O", "18f", 0.0323, 0.2227, 0.3999], ["O", "18f", 0.037, 0.1835, 0.8872]], "relaxed_in": "r²SCAN", "before_relaxation": {"source": "a measured one from the Crystallography Open Database", "space_group": "R-3", "cell": {"a": 9.758, "c": 9.314}, "sites": [["Ho", "18f", 0.0424, 0.2547, 0.6448], ["W", "3a", 0, 0, 0], ["O", "18f", 0.0323, 0.2247, 0.4003], ["O", "18f", 0.04, 0.1795, 0.8859]]}}, "values": {"formation_energy_eV_per_atom": -3.685, "energy_above_hull_meV_per_atom": 0, "band_gap_eV": 3.38, "gap_is_direct": false, "least_direct_gap_eV": 3.44, "density_g_per_cm3": 9.03, "volume_Å3_per_atom": 13.22, "magnetic_order_without_4f_moments": "none", "formation_energy_with_spin_orbit_eV_per_atom": -3.668, "band_gap_with_spin_orbit_eV": 3.27, "least_direct_gap_with_spin_orbit_eV": 3.32, "dimensions_of_bonding": 3, "is_polar": false, "nearest_neighbours_Å": {"W–O": 1.94, "Ho–O": 2.17}, "neighbours": {"Ho": "7 O at 2.17 to 2.67 Å", "W": "6 O at 1.94 Å [WO₆ octahedron, angles 86 to 94°]", "O1": "4 Ho at 2.17 to 2.27 Å", "O2": "1 W at 1.94 Å and 3 Ho (1 at 2.36, 1 at 2.39 and 1 at 2.67 Å)"}, "shortest_distances_of_other_pairs_Å": {"Ho–Ho": 3.5, "Ho–W": 3.57}, "lowest_mixture_of_other_formulas": [{"formula": "Ho2O3", "space_group": "Ia-3", "share_of_atoms": 0.526, "formation_energy_eV_per_atom": -3.946, "structure_is_from": "the Materials Project"}, {"formula": "Ho2WO6", "space_group": "P2/c", "share_of_atoms": 0.474, "formation_energy_eV_per_atom": -3.364, "structure_is_from": "the Materials Project"}], "energy_above_that_mixture_meV_per_atom": -15}, "measured": ["Measured at an unlisted temperature: a = 9.758 Å and c = 9.314 Å (Diot et al., Powder Diffraction 15, 220, 2000; COD 1525901). The relaxed volume is 1.9% smaller. In the measured cell, the relaxed fractional coordinates put every atom within 0.07 Å of its measured place.", "Measured: volume 13.48 Å³/atom (diffraction)."], "notes_on_the_results": {"notes": ["Through its 7 O, Ho shares edges with 8 Ho and 1 W, and corners with 2 Ho and 1 W. Through its 6 O, W shares edges with 6 Ho, and corners with 6 Ho.", "The relaxed crystal is itself among the listed phases, one from the Materials Project, and the Materials Project or the COD lists a sample in its space group.", "No moments survive from a start with parallel spins.", "The band gap is indirect, from a point near k = (0.47, −0.4, 0.17) to a point near k = (0.02, 0.92, 0.03). The least direct gap lies at a point near k = (0.55, 0.31, 0.06). Here k is in the reciprocal axes of the conventional cell.", "In VASP's r²SCAN, the gap with spin–orbit coupling is 3.28 eV, against 3.39 eV without it. Its band edges weren't searched for again with spin–orbit coupling, so its gap with that may be too wide."]}, "run_times": {"relaxation_and_ground_state": ["Our DFT code, r²SCAN single point, 2 runs (19 atoms): 19 s (54 k-points, spin-polarised) and 23 s (160 k-points) on 4 vCPUs (AMD EPYC).", "Our DFT code, r²SCAN relaxation (19 atoms, 54 k-points, 5 steps): 10 s on 16 vCPUs (AMD EPYC).", "Our DFT code, r²SCAN single point with band energies, 2 runs (19 atoms, 54 k-points): 8 s (bands at 63 k-points) and 9 s (bands at 52 k-points) on 16 vCPUs (AMD EPYC).", "Our DFT code, r²SCAN single point with band energies (19 atoms, 54 k-points, bands at 15 k-points): 12 s on 4 vCPUs (AMD EPYC)."]}}